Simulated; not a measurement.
{"formula": "Mn3Ge", "space_group": "P6_3/mmc", "property": "dilute substitutional solute", "of": {"solute": "Cu"}, "method": {"name": "r²SCAN supercell, relaxed in a fixed cell and corrected for its strain", "program": "dft", "known_error": "In pure non-magnetic metals, plain r²SCAN missed 22 measured heats of solution by 0.13 eV on average and up to 0.5, 32 changes of volume by 0.6 Å³ and up to 3.8, with transition metals' the worst, and 18 bindings with a vacancy by 0.07 eV and up to 0.2, and all three heats at saturation were 0.3 to 0.7 eV too high; no compound was checked; no magnet was checked in this functional."}, "notes": ["One atom of Cu took the place of one of Ge or Mn in a ferrimagnetic supercell of 64 atoms that repeats every 10.3 Å, and the atoms were relaxed in the fixed cell. Each of three unlike sites was calculated.", "No site between the atoms was calculated. Each relaxation kept its starting symmetry, so a lower form with less would have been missed. Zero-point motion and the entropy of vibrations are left out.", "The remaining notes are on the crystal's structure and ground state.", "A real form can lie above another if it is made at high pressure or temperature. DFT can also misrank two forms, as r²SCAN puts rutile above anatase, and hcp Co above bcc.", "r²SCAN can give a metal moments that are too large, or that the real one lacks, and can choose the wrong order.", "r²SCAN's large moments on Mn made several metals' volumes over 5% too large in our tests."], "caution": "The crystal's structure or ground state is in some doubt; see the notes after the results.", "values": {"replaces": "Ge", "heat_of_solution_from_its_element_eV": 0.15, "chemical_potential_of_the_replaced_atom_for_that_heat_from_its_element_eV": -0.48, "heat_of_solution_at_saturation_eV": 0.41, "change_of_volume_Å3_per_solute_atom": 3.7}, "structure": {"cell": {"a": 5.35, "c": 4.41}, "sites": [["Mn", "6h", 0.8339, 0.6678, 0.25], ["Ge", "2c", "1/3", "2/3", 0.25]], "relaxed_in": "r²SCAN", "starting_structure": "a calculated one from the Materials Project"}, "ground_state": {"method": "r²SCAN", "program": "dft", "energy_above_hull_meV_per_atom": 36, "magnetic_order": "ferrimagnetic"}, "notes_on_the_results": {"notes": ["Its heat of solution on Ge is 0.15 eV, counted from fcc Cu (space group Fm-3m). That is for the growth of the host that favours the solute most, with a chemical potential, counted from the element at 0 K, of −0.48 eV for Ge, in equilibrium with solid Mn₄Ge from our own calculations. It would be 0.21 eV on Mn and 0.29 eV on Mn, in the growth that favours each. At saturation the heat on Ge is 0.41 eV, with chemical potentials, counted from the elements at 0 K, of −0.26 eV for Cu and −0.48 eV for Ge, in equilibrium with solid Mn₄Ge from our own calculations and solid Mn₂Cu from our own calculations. That heat depends on how stable solid Mn₄Ge and solid Mn₂Cu really are, for which only a predicted structure was used. The higher that is, the less dissolves. The host lies 36 meV per atom above its competing phases, which set the chemical potentials. Its own atoms' are on average that much higher, and one element's may be several times that, which would shift the heats.", "Relaxing moves the nearest atoms: 12 Mn by 0.02 Å inwards on average. By the cell's stress and the host's bulk modulus, each atom of Cu would swell the crystal by 3.7 Å³, or 27% of a mean atom's volume. The Cu has next to no moment. It changes the crystal's net moment by +1.75 μB.", "The remaining notes are on the crystal's structure and ground state.", "Another structure of this formula, one from our own calculations in space group I4/mmm, lies 29 meV per atom below the crystal.", "A non-collinear magnetic order, of which none was calculated, is likely to be lower.", "In its magnetic order, a distortion strains the crystal by up to 0.6% and shifts atoms by up to 0.06 Å, which is averaged out in the structure that is given."]}, "run_times": {"this_property": ["Choice of a supercell: 2 s on 16 vCPUs (Intel Xeon).", "r²SCAN single point (8 atoms, 1,536 k-points, spin-polarised): 42 s on 4 vCPUs (Intel Xeon 6975P-C).", "r²SCAN single point, 9 runs (spin-polarised): from 21 s (8 atoms, 1,536 k-points) to 8.1 min (64 atoms, 192 k-points) on 16 vCPUs (AMD EPYC), summing to 22 min.", "r²SCAN single point, 2 runs (64 atoms, 192 k-points, spin-polarised): 7.2 to 8.7 min each on 32 vCPUs (AMD EPYC).", "r²SCAN relaxation in a fixed cell, 6 runs (64 atoms, 3×3×3 k-mesh, spin-polarised): from 2.5 min (4 steps) to 4.2 min (5 steps) on 16 vCPUs (AMD EPYC), summing to 22 min.", "Together these used 20 vCPU-hours.", "Its runs, timed or not, include those on the perfect crystal, but not any shared ones behind its elements' energies and its competing phases."]}}